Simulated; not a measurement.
{"formula": "Fe5Co3", "space_group": "C2", "property": "electric field gradients and quadrupole couplings", "method": {"name": "r²SCAN", "program": "dft", "known_error": "In our tests on 74 crystals, none a known magnet or with a U, 83 quadrupole couplings lay typically 10% from the measured ones, but small ones can be far off, and in four salts with nearly degenerate d orbitals Fe's Mössbauer splittings were mostly 1.6 to 3 times too large."}, "notes": ["The gradients are for atoms at rest. Vzz is the tensor's principal value of largest size. A coupling is the size of eQVzz/h, for the isotope's tabulated quadrupole moment Q (Stone, IAEA, INDC(NDS)-0833, 2021). A site's number counts its element's sites in the structure's order.", "The gradients are those of the magnetic state, whose order, uneven filling of the orbitals or slight distortion can give a site a gradient or an asymmetry that the structure's symmetry forbids. Where it makes a site's atoms differ, the largest is given. An NQR line leaves out the hyperfine field of that order, which would split it.", "The remaining notes are on the crystal's structure and ground state.", "r²SCAN puts the magnetic metals Cr, Fe and Co too low in energy beside many of their compounds, so one that has been made can seem unstable, most of all where that element is among its competing phases.", "r²SCAN can give a metal moments that are too large, or that the real one lacks, and can choose the wrong order."], "caution": "Some of these results are doubtful; see the notes after them.", "structure": {"cell": {"a": 4.911, "b": 8.052, "c": 4.91, "beta": 109.44}, "sites": [["Fe", "2a", 0, 0, 0], ["Fe", "2a", 0, 0.4906, 0], ["Fe", "2b", 0, 0.993, 0.5], ["Fe", "4c", 0.2508, 0.7468, 0.2514], ["Co", "2b", 0, 0.4948, 0.5], ["Co", "4c", 0.2478, 0.7445, 0.75]], "relaxed_in": "r²SCAN", "starting_structure": "a calculated one from the Alexandria database"}, "values": {"sites": {"Fe1": {"Vzz_1e21_V_per_m2": -1.52, "asymmetry": 0.69}, "Fe2": {"Vzz_1e21_V_per_m2": -1.59, "asymmetry": 0.6}, "Fe3": {"Vzz_1e21_V_per_m2": -1.48, "asymmetry": 0.68}, "Fe4": {"Vzz_1e21_V_per_m2": -1.69, "asymmetry": 0.86}, "Co1": {"Vzz_1e21_V_per_m2": 1.55, "asymmetry": 0.46, "Vzz_axis": "along b", "isotope": "59Co", "quadrupole_coupling_size_MHz": 15.7, "highest_NQR_line_MHz": 3.3}, "Co2": {"Vzz_1e21_V_per_m2": 1.05, "asymmetry": 0.93, "Vzz_axis": "at 82° to its shortest bond (to Fe)", "isotope": "59Co", "quadrupole_coupling_size_MHz": 10.7, "highest_NQR_line_MHz": 2.08}}}, "ground_state": {"method": "r²SCAN", "program": "dft", "energy_above_hull_meV_per_atom": 28, "magnetic_order": "ferromagnetic"}, "notes_on_the_results": {"notes": ["By Löwdin's projections, Co1's d orbitals hold 7.75 electrons, and dxy + dx²−y² − (dxz + dyz)/2 − dz² is +0.05, with z along the axis of Vzz; Co2's d orbitals hold 7.76 electrons, and dxy + dx²−y² − (dxz + dyz)/2 − dz² is +0.03, with z along the axis of Vzz. These counts move charge from anions to cations, so they compare only between sites with like neighbours, and to about 0.03 electron. A positive imbalance makes Vzz more positive, but uneven p orbitals, which aren't counted, often outweigh it.", "At Fe1, Fe2, Fe3 and Fe4, a coarser mesh of k-points may change the gradient by up to a quarter, or by 0.04 × 10²¹ V/m² where it is small.", "Where the asymmetry is near 1, Vzz's sign and axis say little.", "The remaining notes are on the crystal's structure and ground state.", "Another structure of this formula, one from the Materials Project in space group Im-3m, lies 28 meV per atom below the crystal."]}, "run_times": {"this_property": ["r²SCAN single point with electric field gradients, 2 runs (8 atoms, spin-polarised): 1.8 min (2,048 k-points) and 3.1 min (4,000 k-points) on 16 vCPUs (AMD EPYC).", "r²SCAN single point (8 atoms, 864 k-points, spin-polarised): 2.9 min on 16 vCPUs (Intel Xeon).", "Together these used 2.1 vCPU-hours."]}}